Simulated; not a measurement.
{"formula": "SrAg3In9", "space_group": "C2/m", "property": "plasma frequency and Fermi velocity", "method": {"name": "r²SCAN", "program": "The DFT code and BoltzTraP2 26.3.1", "known_error": "In our tests on 28 metals, its plasma frequencies missed the measured ones by 13% in the median and were mostly too high, most of all in the magnets Fe and FeSn, at 1.7 and 2.6 times the measured."}, "notes": ["The sums over the Fermi surface are at 300 K, without spin–orbit coupling. The plasma frequency is Drude's, unscreened. All electrons are taken to have one mean free path λ, which isn't calculated. Correlations that make electrons heavier are left out."], "caution": "Some of these results are doubtful; see the notes after them.", "values": {"plasma_frequency_eV": 5.6, "rms_fermi_velocity_1e5_m_per_s": 8.92, "resistivity_times_mean_free_path_1e-16_ohm_m2": 14.9, "lowest_plasma_frequency_eV": 4.74, "highest_plasma_frequency_eV": 6.57, "resistivity_times_mean_free_path_along_best_axis_1e-16_ohm_m2": 11.6, "resistivity_times_mean_free_path_along_worst_axis_1e-16_ohm_m2": 19.4}, "structure": {"cell": {"a": 5.905, "b": 14.964, "c": 7.632, "beta": 110.65}, "sites": [["Sr", "2a", 0, 0, 0], ["Ag", "2d", 0, 0.5, 0.5], ["Ag", "4e", 0.25, 0.25, 0], ["In", "2c", 0, 0, 0.5], ["In", "8j", 0.0921, 0.3905, 0.2126], ["In", "8j", 0.1649, 0.1796, 0.3418]], "relaxed_in": "r²SCAN", "starting_structure": "a calculated one from the Alexandria database"}, "ground_state": {"method": "r²SCAN", "program": "dft", "energy_above_hull_meV_per_atom": 55, "magnetic_order": "none"}, "notes_on_the_results": {"notes": ["The plasma frequency is 6.57 eV along b, 5.33 at 2° from the normal to the bc plane and 4.74 at 2° from c, with a root mean square of 5.60. On their own k-mesh, these sums have 0.37 states per eV and atom at the Fermi level.", "The resistivity times λ is 11.6 × 10⁻¹⁶ Ω m² along b, 15.7 at 3° from the normal to the bc plane and 19.4 at 3° from c, with a harmonic mean of 14.9.", "A check of the slopes at some points suggests that the interpolation makes the plasma frequency about 3% too low."]}, "run_times": {"this_property": ["r²SCAN single point with band energies, 23 runs (13 atoms, 192 k-points): from 19 s (bands at 77 k-points) to 2.6 min (bands at 1,351 k-points) on 16 vCPUs, summing to 22 min.", "BoltzTraP2, band interpolation and Boltzmann transport, 4 runs (13 atoms, 8 bands): from 10 s (77 irreducible k-points) to 26 s (1,525 irreducible k-points) on 4 vCPUs, summing to 60 s.", "BoltzTraP2, band interpolation and Boltzmann transport, 2 runs (13 atoms, 8 bands): 58 s (4,365 irreducible k-points) and 7.5 min (12,157 irreducible k-points) on 32 vCPUs (Intel Xeon).", "Together these used 10 vCPU-hours."]}}